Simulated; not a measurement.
{"formula": "Co4Ni2Ir3", "space_group": "C2/m", "property": "electric field gradients and quadrupole couplings", "method": {"name": "r²SCAN", "program": "our DFT code", "known_error": "These runs use our DFT code's usual PAW data, as the ground state did."}, "notes": ["The gradients are for atoms at rest. Vzz is the tensor's principal value of largest size. A coupling is the size of eQVzz/h, for the isotope's tabulated quadrupole moment Q (Stone, IAEA, INDC(NDS)-0833, 2021). A site's number counts its element's sites in the structure's order.", "Spin–orbit coupling is left out, which can move the gradients at and beside Ir. In our tests it moved some heavy elements' by next to nothing, and Bi's in Bi₂Se₃ by over half.", "The gradients are those of the magnetic state, whose order, uneven filling of the orbitals or slight distortion can give a site a gradient or an asymmetry that the structure's symmetry forbids. Where it makes a site's atoms differ, the largest is given. An NQR line leaves out the hyperfine field of that order, which would split it.", "The remaining notes are on the crystal's structure and ground state.", "r²SCAN puts the magnetic metals Cr, Fe and Co too low in energy beside many of their compounds, so one that has been made can seem unstable, most of all where that element is among its competing phases.", "r²SCAN can give a metal moments that are too large, or that the real one lacks, and can choose the wrong order."], "caution": "Some of these results are doubtful; see the notes after them.", "values": {"sites": {"Co1": {"Vzz_1e21_V_per_m2": -2.57, "asymmetry": 0.53, "isotope": "59Co", "quadrupole_coupling_size_MHz": 26.1, "highest_NQR_line_MHz": 5.43}, "Co2": {"Vzz_1e21_V_per_m2": -1.59, "asymmetry": 0.92, "isotope": "59Co", "quadrupole_coupling_size_MHz": 16.1, "highest_NQR_line_MHz": 3.15}, "Ni": {"Vzz_1e21_V_per_m2": 1.06, "asymmetry": 0.23, "isotope": "61Ni", "quadrupole_coupling_size_MHz": 4.16, "highest_NQR_line_MHz": 2.1}, "Ir1": {"Vzz_1e21_V_per_m2": 6.89, "asymmetry": 0.67, "Vzz_axis": "along a", "isotope": "191Ir", "quadrupole_coupling_size_MHz": 136, "highest_NQR_line_MHz": 72.9}, "Ir2": {"Vzz_1e21_V_per_m2": 1.89, "asymmetry": 0.87, "Vzz_axis": "at 51° to its shortest bond (to Ni)", "isotope": "191Ir", "quadrupole_coupling_size_MHz": 37.4, "highest_NQR_line_MHz": 20.9}}}, "structure": {"cell": {"a": 10.675, "b": 3.694, "c": 5.819, "beta": 108.53}, "sites": [["Co", "4i", 0.1143, 0, 0.6698], ["Co", "4i", 0.3239, 0, 0.9939], ["Ni", "4i", 0.2247, 0, 0.3343], ["Ir", "2a", 0, 0, 0], ["Ir", "4i", 0.4428, 0, 0.6626]], "relaxed_in": "r²SCAN", "starting_structure": "a calculated one from the Alexandria database"}, "ground_state": {"method": "r²SCAN", "program": "our DFT code", "energy_above_hull_meV_per_atom": 59, "magnetic_order": "ferromagnetic"}, "notes_on_the_results": {"notes": ["By Löwdin's projections in our DFT code, Ir1's d orbitals hold 8.01 electrons, and dxy + dx²−y² − (dxz + dyz)/2 − dz² is −0.13, with z along the axis of Vzz; Ir2's d orbitals hold 8.03 electrons, and dxy + dx²−y² − (dxz + dyz)/2 − dz² is −0.03, with z along the axis of Vzz. These counts move charge from anions to cations, so they compare only between sites with like neighbours, and to about 0.03 electron. A positive imbalance makes Vzz more positive, but uneven p orbitals, which aren't counted, often outweigh it.", "The gradient at Ir1 and Ir2 is less sure than the known error says.", "The gradient at Ni is less sure than the known error says. In our repeats of gradients over 0.3 × 10²¹ V/m² that passed our other checks, our DFT code's and VASP's sizes differed by over a quarter at 17 of 48 sites of Ni, against 4% of the sites of most other elements.", "At Co1, Co2 and Ni, a coarser mesh of k-points may change the gradient by up to a quarter, or by 0.04 × 10²¹ V/m² where it is small.", "Where the asymmetry is near 1, Vzz's sign and axis say little."]}, "run_times": {"this_property": ["Our DFT code, r²SCAN single point with electric field gradients (9 atoms, 4,200 k-points, spin-polarised): 5.8 min on 16 vCPUs (Intel Xeon).", "Our DFT code, r²SCAN single point with electric field gradients on a coarser k-mesh as a check (9 atoms, 1,760 k-points, spin-polarised): 2.3 min on 16 vCPUs (Intel Xeon).", "Our DFT code, r²SCAN single point (9 atoms, 960 k-points, spin-polarised): 2.2 min on 16 vCPUs (Intel Xeon).", "Together these used 2.8 vCPU-hours."]}}